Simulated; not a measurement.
{"material": "amorphous Al₆₂Si₃₈ oxide", "family": "silicate glasses and oxynitrides", "design": {"base": "Al", "second": "Si", "second_percent": 38, "third": null, "third_percent": 0, "fourth": null, "fourth_percent": 0, "nitrogen": 0}, "nominal_atomic_percent": {"Al": 23.05, "O": 62.83, "Si": 14.13}, "method": "One cell of this glass, which learned potentials quenched from the melt and DFT then relaxed. One cell's values scatter about the glass's. Springs kept the hot anions from pairing. So fast a quench leaves more disorder than a real glass has, and the composition may really crystallise or unmix. VASP then calculated the cells in r²SCAN+rVV10 at one k-point, without spin. A cell counts as relaxed if no force is over 0.15 eV/Å. A learned potential proposes how the ions follow a strain or a field, and directions in which it slides are pinned. That can leave one cell's modulus a fifth too high. The moduli are Voigt's averages, an upper bound. Neighbours are counted within 1.32 times the cation's usual distance to its three nearest anions, and their means are over the cations. The mean bond length averages each kind of bond's median. The formation energy is from the elements' crystals and molecules, whose runs had their own cutoff and k-meshes, with no correction. The electrons' responses are plain r²SCAN's. The spectrum is of independent electrons on a finer mesh, with the empty bands raised by HSE06's shift. Tauc's line is fitted where α is 30,000 to 200,000 per cm, and no gap is given where it ends well below the cells' lowest transitions. The index is at 633 nm, from ε∞ in a finite field, with that spectrum's dispersion.", "check_against_measurements": {"summary": "Against measurements on dense films and bulk glasses of oxides and oxynitrides, this method's mean error, and its root-mean-square error in a change, were: density 1% low and 5% (45 cases); Young's modulus 18% low and 21% (29 cases); index 1% high and 3% (34 cases); dielectric constant κ 3% low and 37% (76 cases); Tauc gap 13% low and 23% (31 cases, and 1 with no value). Over amorphous materials of all sorts, they were 1% high and 2% for 50 bond lengths, and 1% high and 13% for 53 coordination numbers. No formation energy or thermal conductivity was compared.", "properties": {"density": {"bar": "met", "least_change_taken_as_resolved": "12%"}, "Young's modulus": {"bar": "missed, with an error in a change of 21% (23% among films), against a bar of 11% and 64% for predicting no change", "least_change_taken_as_resolved": "26%"}, "refractive index": {"bar": "missed, with an error in a change of 4.1% among films, against a bar of 3.5% and 19% for predicting no change", "least_change_taken_as_resolved": "7%"}, "dielectric constant κ": {"bar": "missed, with an error in a change of 37% (45% among films), against a bar of 15% and 90% for predicting no change", "least_change_taken_as_resolved": "45%"}, "Tauc gap": {"bar": "missed, with an error in a change of 23%, against a bar of 9% and 39% for predicting no change", "least_change_taken_as_resolved": "26%"}, "mean bond length": {"bar": "missed, with an error in a change of 2.7% among films, against a bar of 2% and 22% for predicting no change", "least_change_taken_as_resolved": "4%"}, "mean coordination number": {"bar": "missed, with an error in a change of 13% (15% among films), against a bar of 10% and 69% for predicting no change", "least_change_taken_as_resolved": "17%"}}}, "atoms_in_the_cell": {"Al": 22, "O": 61, "Si": 14}, "density_g_per_cm3": 2.462, "youngs_modulus_gpa": 86.682, "mean_coordination": 4.167, "mean_bond_length_angstrom": 1.727, "formation_energy_ev_per_atom": -3.063, "static_dielectric_constant": 5.511, "refractive_index": 1.529, "tauc_gap_ev": 6.04, "bulk_modulus_gpa": 62.087, "shear_modulus_gpa": 34.199, "electronic_dielectric_constant": 2.308, "hse06_gap_between_levels_at_gamma_ev": 5.218, "failures": [], "structure_from_the_learned_potential": {"cubic_cell_side_angstrom": 10.962, "positions_angstrom": {"Al": [[6.3, 6.59, 2.154], [8.785, 0.716, 9.986], [3.151, 6.681, 10.002], [3.585, 5.255, 7.223], [8.336, 10.018, 7.341], [0.945, 7.203, 6.564], [5.998, 3.32, 2.121], [7.466, 7.611, 7.035], [0.494, 10.827, 8.845], [8.687, 5.927, 0.373], [4.529, 3.617, 9.348], [1.809, 10.274, 2.942], [5.488, 1.31, 10.757], [7.611, 3.61, 9.68], [0.315, 0.996, 0.873], [5.512, 9.576, 5.48], [10.021, 1.024, 3.264], [0.696, 1.842, 6.073], [3.327, 1.989, 1.908], [0.595, 9.805, 6.169], [9.551, 8.497, 9.511], [3.498, 8.391, 7.497]], "O": [[4.333, 8.086, 5.821], [2.432, 1.815, 5.646], [3.861, 4.943, 10.379], [6.035, 2.872, 10.016], [7.128, 0.461, 10.782], [0.115, 8.079, 5.247], [2.583, 4.175, 8.153], [4.301, 10.821, 5.448], [8.39, 8.447, 8.24], [7.719, 3.737, 7.986], [9.002, 8.849, 3.601], [10.745, 1.597, 4.656], [3.865, 2.042, 9.792], [7.55, 5.148, 10.338], [9.596, 9.791, 6.032], [0.139, 4.506, 9.368], [1.844, 8.703, 6.969], [6.75, 4.241, 5.729], [10.843, 9.249, 8.702], [3.026, 6.366, 1.202], [3.027, 3.704, 1.751], [8.534, 7.293, 5.705], [6.267, 8.932, 10.251], [4.427, 5.393, 5.481], [8.575, 0.426, 8.309], [0.599, 0.353, 7.112], [10.937, 6.5, 7.753], [6.791, 9.303, 6.66], [1.746, 10.318, 4.749], [3.619, 6.752, 8.223], [6.583, 6.241, 7.457], [4.465, 9.482, 8.37], [7.82, 6.885, 1.477], [8.443, 0.383, 3.274], [3.157, 7.015, 3.612], [5.376, 4.973, 1.527], [10.145, 2.092, 1.732], [6.249, 6.049, 3.815], [2.132, 10.812, 9.468], [5.059, 7.807, 2.012], [5.057, 4.279, 7.797], [0.316, 10.935, 2.318], [1.341, 2.254, 9.321], [0.377, 3.22, 7.046], [2.977, 0.78, 3.196], [9.833, 6.838, 10.163], [2.543, 8.983, 2.114], [8.778, 2.52, 10.516], [4.556, 10.782, 10.752], [9.7, 4.629, 1.028], [5.034, 1.972, 1.423], [10.572, 0.575, 10.31], [7.672, 3.109, 1.888], [1.454, 6.697, 9.965], [7.214, 9.6, 1.73], [2.348, 6.257, 6.027], [6.47, 9.669, 4.091], [8.821, 9.657, 10.628], [3.764, 8.201, 10.545], [2.085, 1.362, 0.688], [5.338, 3.49, 3.716]], "Si": [[0.139, 6.125, 9.314], [7.285, 9.786, 0.174], [6.65, 4.653, 7.278], [2.465, 1.295, 9.99], [4.696, 9.374, 9.975], [1.075, 3.58, 8.417], [9.055, 3.186, 1.088], [3.795, 4.929, 1.085], [5.768, 4.755, 4.59], [9.454, 8.406, 5.073], [2.986, 0.546, 4.899], [7.77, 9.89, 3.205], [3.487, 7.688, 2.12], [3.605, 6.788, 5.086]]}}, "structure_relaxed_by_dft": {"cubic_cell_side_angstrom": 10.98, "positions_angstrom": {"Al": [[6.322, 6.597, 2.144], [8.8, 0.719, 10.007], [3.16, 6.693, 10.017], [3.588, 5.267, 7.232], [8.358, 10.042, 7.357], [0.953, 7.215, 6.564], [6.007, 3.322, 2.127], [7.47, 7.64, 7.055], [0.492, 10.826, 8.866], [8.723, 5.932, 0.376], [4.507, 3.624, 9.344], [1.814, 10.293, 2.94], [5.494, 1.32, 10.77], [7.609, 3.615, 9.702], [0.313, 0.991, 0.875], [5.523, 9.6, 5.5], [10.036, 1.024, 3.269], [0.686, 1.831, 6.093], [3.332, 1.993, 1.906], [0.603, 9.82, 6.163], [9.56, 8.507, 9.54], [3.501, 8.403, 7.506]], "O": [[4.348, 8.107, 5.839], [2.422, 1.808, 5.667], [3.872, 4.959, 10.393], [6.029, 2.881, 10.017], [7.133, 0.468, 10.801], [0.111, 8.089, 5.254], [2.604, 4.169, 8.176], [4.303, 10.835, 5.444], [8.416, 8.465, 8.253], [7.725, 3.755, 8.007], [9.014, 8.873, 3.611], [10.756, 1.57, 4.675], [3.86, 2.055, 9.825], [7.577, 5.148, 10.374], [9.618, 9.8, 6.048], [0.14, 4.514, 9.38], [1.848, 8.718, 6.969], [6.763, 4.264, 5.741], [10.871, 9.245, 8.754], [3.042, 6.379, 1.206], [3.039, 3.709, 1.745], [8.533, 7.315, 5.72], [6.272, 8.955, 10.262], [4.442, 5.408, 5.49], [8.598, 0.429, 8.329], [0.595, 0.337, 7.133], [10.976, 6.504, 7.76], [6.806, 9.333, 6.682], [1.744, 10.333, 4.749], [3.616, 6.765, 8.234], [6.591, 6.263, 7.472], [4.465, 9.502, 8.375], [7.854, 6.887, 1.485], [8.455, 0.383, 3.257], [3.193, 7.04, 3.615], [5.392, 4.976, 1.526], [10.154, 2.082, 1.733], [6.253, 6.06, 3.808], [2.131, 10.834, 9.479], [5.083, 7.811, 1.994], [5.065, 4.301, 7.809], [0.316, 10.954, 2.324], [1.339, 2.264, 9.352], [0.382, 3.213, 7.065], [2.969, 0.791, 3.2], [9.85, 6.843, 10.171], [2.569, 9.008, 2.118], [8.778, 2.521, 10.539], [4.559, 10.809, 10.752], [9.726, 4.628, 1.032], [5.041, 1.979, 1.422], [10.587, 0.569, 10.33], [7.685, 3.114, 1.898], [1.462, 6.69, 9.991], [7.217, 9.611, 1.734], [2.364, 6.273, 6.032], [6.484, 9.687, 4.11], [8.823, 9.68, 10.644], [3.77, 8.216, 10.556], [2.084, 1.36, 0.695], [5.35, 3.497, 3.725]], "Si": [[0.144, 6.136, 9.326], [7.287, 9.809, 0.177], [6.657, 4.672, 7.293], [2.463, 1.299, 10.013], [4.7, 9.393, 9.982], [1.082, 3.583, 8.436], [9.069, 3.187, 1.092], [3.808, 4.94, 1.08], [5.779, 4.769, 4.598], [9.466, 8.418, 5.083], [2.985, 0.549, 4.905], [7.776, 9.908, 3.21], [3.509, 7.706, 2.116], [3.626, 6.808, 5.093]]}}, "run_times": ["melt and quench on the learned potential PET-MAD-S 1.6, 3 runs (97 atoms): 4,345 to 4,483 s each on 4 vCPUs (Intel Xeon).", "r²SCAN+rVV10 relaxation in VASP, 6 runs (97 to 102 atoms): 264 to 359 s each on 16 vCPUs (AMD EPYC, Intel Xeon).", "r²SCAN response to a field in VASP, 4 runs (97 to 102 atoms): 724 to 1,826 s each on 16 vCPUs (AMD EPYC, Intel Xeon).", "r²SCAN response to a field in VASP (again, by damped steps, as the Born charges had missed their sum rule) (97 atoms): 860 s on 16 vCPUs (AMD EPYC).", "r²SCAN+rVV10 force constants in VASP, 4 runs (97 to 102 atoms): 426 to 778 s each on 16 vCPUs (AMD EPYC).", "r²SCAN+rVV10 elastic constants in VASP, 6 runs (97 to 102 atoms): 532 to 1,011 s each on 16 vCPUs (AMD EPYC, Intel Xeon).", "HSE06 levels in VASP, 4 runs (97 to 102 atoms): 115 to 125 s each on 16 vCPUs (AMD EPYC, Intel Xeon).", "r²SCAN optical spectrum in VASP, 4 runs (97 to 102 atoms): 314 to 638 s each on 16 vCPUs (AMD EPYC, Intel Xeon).", "melt and quench on the learned potential PET-MAD-S 1.6 (with VASP's single points, to correct its pressure), 3 runs (102 atoms): 2,758 to 7,194 s each on 4 vCPUs (AMD EPYC, Intel Xeon)."]}